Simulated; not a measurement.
{"formula": "Nb14IrGa", "space_group": "Cmmm", "property": "Mössbauer parameters", "of": {"nucleus": "193Ir"}, "method": {"name": "r²SCAN", "program": "dft", "known_error": "These runs use's own PAW data, which differ from the ground state's."}, "notes": ["Spin–orbit coupling is left out, which can move the gradients at and beside Ir. In our tests it moved some heavy elements' by next to nothing, and Bi's in Bi₂Se₃ by over half."], "values": {"sites": {"Ir": {"isomer_shift_mm_per_s": 1.71, "quadrupole_splitting_mm_per_s": 2.12, "Vzz_1e21_V_per_m2": 13.6, "asymmetry": 0.26, "Vzz_axis": "along a"}}}, "structure": {"cell": {"a": 6.686, "b": 9.141, "c": 9.18}, "sites": [["Nb", "2a", 0, 0, 0], ["Nb", "2b", 0.5, 0, 0], ["Nb", "4e", 0.25, 0.25, 0], ["Nb", "4f", 0.25, 0.25, 0.5], ["Nb", "8n", 0, 0.2454, 0.2579], ["Nb", "8o", 0.2578, 0, 0.2551], ["Ir", "2c", 0.5, 0, 0.5], ["Ga", "2d", 0, 0, 0.5]], "relaxed_in": "r²SCAN", "starting_structure": "a calculated one from the Alexandria database"}, "ground_state": {"method": "r²SCAN", "program": "dft", "energy_above_hull_meV_per_atom": 45, "magnetic_order": "none"}, "notes_on_the_results": {"notes": ["The parameters are for atoms at rest. Velocities are for the γ ray of 73 keV. The splitting has the sign of eQVzz, for the ground level's tabulated quadrupole moment Q of +751 mb (Stone, IAEA, INDC(NDS)-0833, 2021).", "By Löwdin's projections in the DFT code, Ir's d orbitals hold 7.81 electrons, and dxy + dx²−y² − (dxz + dyz)/2 − dz² is +0.03, with z along the axis of Vzz. These counts move charge from anions to cations, so they compare only between sites with like neighbours, and to about 0.03 electron. A positive imbalance makes Vzz more positive, but uneven p orbitals, which aren't counted, often outweigh it.", "The isomer shift is against Ir metal, from the density at the nucleus by a straight line that is fitted to the measured shifts of 7 sites. So few sites make the known error itself unsure, and five of them are complex ions, which we calculated in salts of our own choice."]}, "run_times": {"this_property": ["r²SCAN single point with electric field gradients (16 atoms, 847 k-points): 2.6 min on 4 vCPUs (Intel Xeon).", "r²SCAN single point with electric field gradients on a coarser k-mesh as a check (16 atoms, 360 k-points): 49 s on 4 vCPUs (Intel Xeon).", "r²SCAN single point (16 atoms, 768 k-points): 43 s on 16 vCPUs (Intel Xeon).", "Together these used 25 vCPU-minutes."]}}